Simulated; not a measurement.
{"series": "F adatoms on metals' bcc (110) faces", "what_changes": "the substrate's metal", "about": "These values are gathered from the members' own records, and the series may have further members that aren't given here. A pair of members is compared in the methods that have both. The methods disagree on it if two put it in opposite orders, each by more than any stated margin, and it's otherwise too close to tell if one is within that margin. Signs are counted likewise. A percentage is null where the mean size is within the margin. Agreement between methods doesn't show that they're right.", "quantities": [{"quantity": "barrier for hopping, in the easiest direction, in eV", "methods_and_checks": ["Plane-wave PAW in the DFT code. Sites and paths were searched on a learned potential that was corrected to each member's first method, and were converged in every semilocal one, while any hybrid's values are single points. A barrier for hopping is the highest saddle on the lowest route that was found from the adatom's lowest site to a copy of it, less that site's energy. On flat faces, mostly of metals, r²SCAN+rVV10's barriers have a median error of 26% against 87 measurements, which misses our mark of 20%."], "members": [{"member": "V(110)", "note": "Its own record lists a doubt.", "PBEsol": 0.218, "r²SCAN+rVV10": 0.274, "RPBE": 0.139}, {"member": "Nb(110)", "r²SCAN+rVV10": 0.233, "PBEsol": 0.214, "RPBE": 0.124}, {"member": "Mo(110)", "r²SCAN+rVV10": 0.062, "PBEsol": 0.031, "RPBE": 0.006}, {"member": "W(110)", "r²SCAN+rVV10": 0.028, "PBEsol": 0.055, "RPBE": 0.165}], "agreement": {"margin": 0.02, "all methods": {"on_each_member's_sign": {"agree": 3, "disagree": 0, "too_close_to_tell": 1}, "on_each_pair's_order": {"agree": 2, "disagree": 3, "too_close_to_tell": 1}}, "r²SCAN+rVV10 against PBEsol": {"on_each_member's_sign": {"agree": 4, "disagree": 0}, "on_each_pair's_order": {"agree": 4, "disagree": 1, "too_close_to_tell": 1}, "mean_difference": 0.0198, "mean_absolute_difference_as_percent_of_the_mean_size": 25.7, "mean_absolute_difference_in_changes_between_members_as_percent_of_their_mean_size": 36.3}, "RPBE against PBEsol": {"on_each_member's_sign": {"agree": 3, "disagree": 0, "too_close_to_tell": 1}, "on_each_pair's_order": {"agree": 3, "disagree": 2, "too_close_to_tell": 1}, "mean_difference": -0.021, "mean_absolute_difference_as_percent_of_the_mean_size": 58.7, "mean_absolute_difference_in_changes_between_members_as_percent_of_their_mean_size": 90.8}}}, {"quantity": "adsorption energy, in eV", "methods_and_checks": ["Plane-wave PAW in the DFT code. Sites and paths were searched on a learned potential that was corrected to each member's first method, and were converged in every semilocal one, while any hybrid's values are single points. An adsorption energy is from the clean slab and the free atom, and is negative where the atom binds. Against 26 measured adsorption energies of metal atoms, nearly all on metals, r²SCAN+rVV10's median error is 26% (0.53 eV; always guessing the measured median gives 15%), and it binds too strongly in 21. That misses our mark of 10%."], "members": [{"member": "V(110)", "note": "Its own record lists a doubt.", "PBEsol": -6.252, "r²SCAN+rVV10": -5.986, "RPBE": -5.554}, {"member": "Fe(110)", "note": "Its own record lists a doubt.", "RPBE": -4.411, "r²SCAN+rVV10": -5.187}, {"member": "Nb(110)", "r²SCAN+rVV10": -5.905, "PBEsol": -5.984, "RPBE": -5.327}, {"member": "Mo(110)", "r²SCAN+rVV10": -5.144, "PBEsol": -5.332, "RPBE": -4.654}, {"member": "W(110)", "r²SCAN+rVV10": -4.999, "PBEsol": -5.246, "RPBE": -4.664}], "agreement": {"margin": 0.02, "all methods": {"on_each_member's_sign": {"agree": 5, "disagree": 0}, "on_each_pair's_order": {"agree": 7, "disagree": 2, "too_close_to_tell": 1}}, "RPBE against r²SCAN+rVV10": {"on_each_member's_sign": {"agree": 5, "disagree": 0}, "on_each_pair's_order": {"agree": 7, "disagree": 2, "too_close_to_tell": 1}, "mean_difference": 0.522, "mean_absolute_difference_as_percent_of_the_mean_size": 9.6, "mean_absolute_difference_in_changes_between_members_as_percent_of_their_mean_size": 37.6}, "PBEsol against r²SCAN+rVV10": {"on_each_member's_sign": {"agree": 4, "disagree": 0}, "on_each_pair's_order": {"agree": 6, "disagree": 0}, "mean_difference": -0.195, "mean_absolute_difference_as_percent_of_the_mean_size": 3.5, "mean_absolute_difference_in_changes_between_members_as_percent_of_their_mean_size": 16.7}}}, {"quantity": "barrier for hopping, in any other direction, in eV", "methods_and_checks": ["Plane-wave PAW in the DFT code. Sites and paths were searched on a learned potential that was corrected to each member's first method, and were converged in every semilocal one, while any hybrid's values are single points. A barrier for hopping is the highest saddle on the lowest route that was found from the adatom's lowest site to a copy of it, less that site's energy. On flat faces, mostly of metals, r²SCAN+rVV10's barriers have a median error of 26% against 87 measurements, which misses our mark of 20%."], "members": [{"member": "Mo(110)", "r²SCAN+rVV10": 0.29, "PBEsol": 0.317, "RPBE": 0.276}, {"member": "W(110)", "r²SCAN+rVV10": 0.179, "PBEsol": 0.153, "RPBE": 0.165}], "agreement": {"margin": 0.02, "all methods": {"on_each_member's_sign": {"agree": 2, "disagree": 0}, "on_each_pair's_order": {"agree": 1, "disagree": 0}}, "PBEsol against r²SCAN+rVV10": {"on_each_member's_sign": {"agree": 2, "disagree": 0}, "on_each_pair's_order": {"agree": 1, "disagree": 0}, "mean_difference": 0.0005, "mean_absolute_difference_as_percent_of_the_mean_size": 11.3, "mean_absolute_difference_in_changes_between_members_as_percent_of_their_mean_size": 47.7}, "RPBE against r²SCAN+rVV10": {"on_each_member's_sign": {"agree": 2, "disagree": 0}, "on_each_pair's_order": {"agree": 1, "disagree": 0}, "mean_difference": -0.014, "mean_absolute_difference_as_percent_of_the_mean_size": 6.0, "mean_absolute_difference_in_changes_between_members_as_percent_of_their_mean_size": 0.0}}}]}